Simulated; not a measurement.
{"formula": "WMoTe2Se2", "space_group": "P3m1", "property": "electric field gradients and quadrupole couplings", "method": {"name": "r²SCAN+rVV10", "program": "dft", "known_error": "In our tests on 74 crystals, 83 quadrupole couplings of various elements lay typically 10% from the measured ones, and within 25% four times in five, though small ones can be far off."}, "notes": ["The gradients are for atoms at rest. Vzz is the tensor's principal value of largest size. A coupling is the size of eQVzz/h, for the isotope's tabulated quadrupole moment Q (Stone, IAEA, INDC(NDS)-0833, 2021). A site's number counts its element's sites in the structure's order.", "Spin–orbit coupling is left out, which can move the gradients at and beside W and Te. In our tests it moved some heavy elements' by next to nothing, and Bi's in Bi₂Se₃ by over half.", "We haven't compared a gradient at W1 and W2 with measurement, so the known error doesn't cover it.", "The remaining notes are on the crystal's structure and ground state.", "The ground state's two gaps alone don't show whether spin–orbit coupling has inverted the bands.", "With spin–orbit coupling a gap in r²SCAN+rVV10 is usually too narrow, unless the bands are inverted, so it needn't be nearer the real one than the gap without."], "caution": "The crystal's structure or ground state is in some doubt; see the notes after the results.", "structure": {"cell": {"a": 3.415, "c": 27.367}, "sites": [["W", "1a", 0, 0, 0], ["W", "1a", 0, 0, 0.4855], ["Mo", "1b", "1/3", "2/3", 0.2361], ["Mo", "1b", "1/3", "2/3", 0.7497], ["Te", "1a", 0, 0, 0.6823], ["Te", "1a", 0, 0, 0.817], ["Te", "1b", "1/3", "2/3", 0.4179], ["Te", "1b", "1/3", "2/3", 0.5531], ["Se", "1a", 0, 0, 0.1769], ["Se", "1a", 0, 0, 0.2954], ["Se", "1b", "1/3", "2/3", 0.0594], ["Se", "1b", "1/3", "2/3", 0.9406]], "relaxed_in": "r²SCAN+rVV10", "starting_structure": "a calculated one from the Alexandria database"}, "values": {"sites": {"W1": {"Vzz_1e21_V_per_m2": -20.4, "asymmetry": 0.0}, "W2": {"Vzz_1e21_V_per_m2": -14.3, "asymmetry": 0.0}, "Mo1": {"Vzz_1e21_V_per_m2": -8.59, "asymmetry": 0.0, "Vzz_axis": "along c", "isotope": "95Mo", "quadrupole_coupling_size_MHz": 4.57, "highest_NQR_line_MHz": 1.37}, "Mo2": {"Vzz_1e21_V_per_m2": -4.51, "asymmetry": 0.0, "Vzz_axis": "along c", "isotope": "95Mo", "quadrupole_coupling_size_MHz": 2.4, "highest_NQR_line_MHz": 0.719}, "Te1": {"Vzz_1e21_V_per_m2": -19.3, "asymmetry": 0.0}, "Te2": {"Vzz_1e21_V_per_m2": -19.7, "asymmetry": 0.0}, "Te3": {"Vzz_1e21_V_per_m2": -15.2, "asymmetry": 0.0}, "Te4": {"Vzz_1e21_V_per_m2": -15.0, "asymmetry": 0.0}, "Se1": {"Vzz_1e21_V_per_m2": -11.4, "asymmetry": 0.0}, "Se2": {"Vzz_1e21_V_per_m2": -11.0, "asymmetry": 0.0}, "Se3": {"Vzz_1e21_V_per_m2": -10.3, "asymmetry": 0.0}, "Se4": {"Vzz_1e21_V_per_m2": -10.1, "asymmetry": 0.0}}}, "ground_state": {"method": "r²SCAN+rVV10", "program": "dft", "energy_above_hull_meV_per_atom": 53, "magnetic_order": "none"}, "notes_on_the_results": {"notes": ["By Löwdin's projections, Mo1's d orbitals hold 5.19 electrons, and dxy + dx²−y² − (dxz + dyz)/2 − dz² is −0.03, with z along the axis of Vzz; Mo2's d orbitals hold 5.50 electrons, and dxy + dx²−y² − (dxz + dyz)/2 − dz² is +0.05, with z along the axis of Vzz. These counts move charge from anions to cations, so they compare only between sites with like neighbours, and to about 0.03 electron. A positive imbalance makes Vzz more positive, but uneven p orbitals, which aren't counted, often outweigh it.", "The remaining notes are on the crystal's structure and ground state.", "Another structure of this formula, one from the Materials Project in space group P-3m1, lies 19 meV per atom below the crystal.", "In r²SCAN+rVV10, a gap as narrow as this crystal's is often half the real one, or less."]}, "run_times": {"this_property": ["r²SCAN+rVV10 single point with electric field gradients (12 atoms, 144 k-points): 36 s on 4 vCPUs (AMD EPYC).", "r²SCAN+rVV10 single point (12 atoms, 144 k-points): 41 s on 4 vCPUs (AMD EPYC).", "Together these used 5.1 vCPU-minutes."]}}